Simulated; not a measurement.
{"formula": "Y6Sb3PSe2", "space_group": "C2/m", "property": "Mössbauer parameters", "of": {"nucleus": "121Sb"}, "method": {"name": "r²SCAN+rVV10", "program": "dft", "known_error": "In our tests its isomer shifts missed 16 measured ones by 0.5 mm/s on average, and its quadrupole couplings missed 83 measured ones of various elements, three of them Sb's, by 10% in the median."}, "notes": ["The parameters are for atoms at rest. Velocities are for the γ ray of 37.13 keV. The coupling is eQVzz, for the ground level's tabulated quadrupole moment Q of −543 mb (Stone, IAEA, INDC(NDS)-0833, 2021). A site's number counts its element's sites in the structure's order.", "The isomer shift is against InSb, from the density at the nucleus by a straight line that is fitted to the measured shifts of 16 sites. In our tests that line put InSb itself at +0.47 mm/s, and not at zero. How well it ranks similar crystals hasn't been tested.", "Spin–orbit coupling is left out, which can move the gradients at and beside Sb. In our tests it moved some heavy elements' by next to nothing, and Bi's in Bi₂Se₃ by over half."], "structure": {"cell": {"a": 18.358, "b": 4.201, "c": 8.431, "beta": 103.29}, "sites": [["Y", "4i", 0.1578, 0, 0.584], ["Y", "4i", 0.1673, 0, 0.0792], ["Y", "4i", 0.4998, 0, 0.2688], ["Sb", "2a", 0, 0, 0], ["Sb", "4i", 0.33, 0, 0.6656], ["P", "2c", 0, 0, 0.5], ["Se", "4i", 0.3333, 0, 0.1653]], "relaxed_in": "r²SCAN+rVV10", "starting_structure": "a calculated one from the Alexandria database"}, "values": {"sites": {"Sb1": {"isomer_shift_mm_per_s": 1.6, "quadrupole_coupling_mm_per_s": 1.8, "Vzz_1e21_V_per_m2": -4.1, "asymmetry": 0.46, "Vzz_axis": "at 16° to its shortest bond (to Y)"}, "Sb2": {"isomer_shift_mm_per_s": 1.62, "quadrupole_coupling_mm_per_s": -1.02, "Vzz_1e21_V_per_m2": 2.33, "asymmetry": 0.74, "Vzz_axis": "at 72° to its shortest bond (to Y)"}}, "mean_isomer_shift_mm_per_s": 1.61}, "ground_state": {"method": "r²SCAN+rVV10", "program": "dft", "energy_above_hull_meV_per_atom": 35, "magnetic_order": "none"}, "notes_on_the_results": {"notes": ["By Löwdin's projections, Sb1's valence shell holds 1.51 s and 4.01 p electrons, of which the p orbital along the axis of Vzz holds 1.34 electrons, and the two across it 1.33 each on average; Sb2's valence shell holds 1.49 s and 3.99 p electrons, of which the p orbital along the axis of Vzz holds 1.33 electrons, and the two across it 1.33 each on average. These counts move charge from anions to cations, so they compare only between sites with like neighbours, and to about 0.03 electron. In our tests an imbalance of under 0.2 electron followed the gradient poorly. In a few test crystals an s electron was worth about −19 mm/s of shift, and a p electron +1."]}, "run_times": {"this_property": ["r²SCAN+rVV10 single point with electric field gradients, 2 runs (12 atoms): 20 s (288 k-points) and 30 s (600 k-points) on 16 vCPUs (AMD EPYC).", "r²SCAN+rVV10 single point (12 atoms, 288 k-points): 23 s on 16 vCPUs (AMD EPYC).", "Together these used 19 vCPU-minutes."]}}